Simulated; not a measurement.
{"formula": "Li5PtO5", "space_group": "C2/m", "property": "magnetocrystalline anisotropy and orbital moments", "method": {"name": "r²SCAN with spin–orbit coupling, by second variation with a local stand-in for r²SCAN's exchange–correlation kernel in the spins' response", "program": "dft", "known_error": "On 20 ferromagnetic metals in our tests, given their measured structures and orders, it had the measured easy direction for 15 and the anisotropy constant within a factor of two for 10, but another order can reverse its sign."}, "notes": ["These values belong to the calculated collinear order, which may well not be the real one, and another order would have others.", "The finest k-mesh has 3,360 points, with 68 empty bands and a smearing of 0.1 eV.", "An element's sites are numbered as they come in the structure.", "The remaining notes are on the crystal's structure and ground state.", "Without a U, r²SCAN can turn an insulating oxide or halide with moments into a metal.", "The magnetic orders were compared without spin–orbit coupling, which is strong on Pt, and can change which is lowest.", "r²SCAN can give a metal moments that are too large, or that the real one lacks, and can choose the wrong order."], "structure": {"cell": {"a": 9.656, "b": 3.866, "c": 5.813, "beta": 108.24}, "sites": [["Li", "2a", 0, 0, 0], ["Li", "4i", 0.2896, 0, 0.1543], ["Li", "4i", 0.3052, 0, 0.6409], ["Pt", "2c", 0, 0, 0.5], ["O", "2d", 0, 0.5, 0.5], ["O", "4i", 0.1471, 0, 0.3241], ["O", "4i", 0.1549, 0, 0.8226]], "relaxed_in": "r²SCAN", "starting_structure": "a calculated one from the Alexandria database"}, "values": {"anisotropy_constant_MJ_per_m3": null}, "ground_state": {"method": "r²SCAN", "program": "dft", "energy_above_hull_meV_per_atom": 48, "magnetic_order": "ferromagnetic"}, "notes_on_the_results": {"notes": ["None of the figures below is given as a value, since it is an oxide or a halide that comes out as a metal, which is often false and then spoils the anisotropy.", "Spin–orbit coupling is added to the collinear state by second variation. In r²SCAN the spin moments within atomic spheres are Pt 0.36, O1 0.22, O2 0.07, O3 0.06 μB. The net spin moment gives μ₀M = 0.11 T.", "The easiest direction comes out as [1 0 −0.71]. Spins along [0.39 0 1] cost 1.14 meV per magnetic atom more, and along b, the hardest, 22.33. The barrier between the first two is K = 1.77 MJ/m³, to within about 0.70 from the k-points and their smearing.", "Orbital moments within atomic spheres, in second variation, with the spins along [1 0 −0.71] and then along [0.39 0 1], and positive where parallel to the atom's spin: Pt 0.149 and 0.150; O1 0.010 and 0.011; O2 0.022 and 0.005; O3 0.004 and 0.026 μB.", "The remaining notes are on the crystal's structure and ground state.", "Spin–orbit coupling takes the ground state's largest spin moment from 0.36 to 0.16 μB."]}, "run_times": {"this_property": ["r²SCAN single point with force-theorem magnetic anisotropy, 2 runs (11 atoms, 420 k-points, spin-polarised): 39 s and 2.9 min (3,360-point k-mesh for the non-self-consistent bands) on 16 vCPUs (Intel Xeon).", "pymatgen, Ewald sums of magnetic dipoles: 1 s on 4 vCPUs (AMD EPYC).", "Together these used 56 vCPU-minutes."]}}